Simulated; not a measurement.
{"material": "amorphous SiO₂/largely crystalline HfO₂ with an oxide layer of 50% Be and 50% Nb, at 10.9×10¹⁴ cations/cm²", "family": "thinner and thicker dipole layers between amorphous silica and largely crystalline hafnia", "design": {"dopant": "Nb", "codopant": "Be", "share": 50, "cations": 12}, "added_cations_1e14_per_cm2": {"Be": 5.44, "Nb": 5.44}, "method": "Learned potentials made this structure. NEP89 quenched the two films, and PET-MAD relaxed them, and then, with every mass set to 25 u, melted the middle of the stack at 5000 K, held it at 3200 K for 4.5 ps, cooled it to 1400 K in 9 ps and then to 100 K, and relaxed it. r²SCAN at 500 eV (PAW, Γ point, dipole correction) then relaxed it for up to 12 steps, towards 0.12 eV/Å. Atoms tagged 0 stayed where the potentials put them, and those tagged 2 moved as one body. The undoped stacks' and crystalline oxides' values were calculated beforehand in the DFT code, with the same PAW files. A threshold shift is the vacuum step of a blank, which is the same stack with a layer of HfO₂, less this stack's. The blank's layer has as many cations as this one. What HSE06 adds to the blank is taken from a blank with eight. No cell was tested for whether bonds still join the silica to the hafnia.", "check_against_measurements": "At this dose the method failed its check. With La, Al and Y, mean shifts from the blank were 0.37 V off, where predicting no shift gives 0.29, though the three came out in the measured order. From the stack with no layer, which wasn't the check's zero, they were 0.20 V off. The measured values were interpolated or scaled from other doses, and the other elements and quantities are unchecked at this one. No measured shift was compared for Be. No measured shift was compared for Nb.", "limits": "There is no silicon channel, gate metal or fixed charge, and the layer was put at the interface by hand. The potentials have no explicit long-range electrostatics. PET-MAD's energies favour large dipoles more than r²SCAN's do, so it probably exaggerates differences between layers. The slab's free faces can set its gap. The melt's height is fixed by an assumed volume for each oxide, which the added thickness mostly repeats.", "note": "This is one small glass. Its step scatters from glass to glass by 0.6 to 1.2 V, depending on the layer, so only the mean of many is a prediction. A state's shares are as the DFT code divides it among the atoms, and another division would give other shares.", "zero_of_the_shifts": "The blank only adds HfO₂ to HfO₂, which should shift nothing, yet its vacuum step lies 0.41 ± 0.05 V from that of the stack with no layer, for an unknown cause. So the zero of these shifts is unsure by about that much, and those from the blank were mostly more negative than the measured ones. This layer's mean shift is negative from the blank and positive from the stack with no layer, so the calculation doesn't show which way it moves a threshold.", "threshold_shift_of_all_cells_V": {"mean": -0.128, "standard_error": 0.07, "cells": 126, "mean_from_the_stack_with_no_layer": 0.292}, "r2SCAN": {"vacuum_step_hafnia_less_silica_eV": -1.097, "slab_gap_eV": 3.059, "highest_filled_state_shares": {"O": 0.94, "Si": 0.04, "Hf": 0.0, "Nb": 0.0, "Be": 0.03}, "lowest_empty_state_shares": {"O": 0.31, "Si": 0.0, "Hf": 0.06, "Nb": 0.63, "Be": 0.01}, "threshold_shift_V": 0.535, "largest_force_left_eV_per_angstrom": 0.06, "dopants": {"Be": {"effective_coordination_number": 3.25, "oxygen_bond_angstrom": 1.577, "share_of_its_oxygens_on_Si": 0.42, "share_of_its_oxygens_on_Hf": 0.53}, "Nb": {"effective_coordination_number": 5.15, "oxygen_bond_angstrom": 1.962, "share_of_its_oxygens_on_Si": 0.14, "share_of_its_oxygens_on_Hf": 0.71}}, "Si_O_Si_bridges": 41, "oxygens_on_one_Si": 14, "O_O_bonds": 0}, "structure_from_the_learned_potentials": {"cell_angstrom": [10.5, 10.5, 30.0], "elements": "O O Si Si Si O O O Si O O Si O O Si O Si O Si Si O O O O O Si O Si O O O O Si O Si Si O O Si O O O O Si O O O O O O Si O O Si O O O O O O Si O Si O Si Si O O O Si Si O O O O O O O Hf O O Hf O Hf O Hf Hf O Hf O Hf Hf O O Hf O O O Hf O O O O O O Hf O O Hf O O Hf O O Hf O Hf O Hf O Hf Hf Hf O Hf O Hf O O O Hf O O O O O O O O O Hf O O Hf O O Nb O Be O Nb Nb O Be Nb Be O O O Be O O O O Be Be O Nb O O O O Nb O O O O", "tags": "111000111001100110111010000111100000001000100111101011110011111010111000221111211121221112211211222122211221112111112111122122111212121122111112111111111111111111111111111111111", "positions_angstrom": [[3.726, 8.874, 11.016], [9.472, 0.692, 10.851], [0.655, 6.425, 11.011], [5.177, 0.056, 6.945], [10.236, 8.836, 7.331], [8.065, 0.122, 8.644], [2.613, 3.299, 12.568], [1.515, 10.243, 10.479], [3.856, 2.934, 13.536], [1.141, 4.42, 7.725], [4.697, 5.555, 5.765], [1.274, 3.329, 11.666], [5.656, 8.305, 15.445], [2.021, 5.082, 5.36], [1.091, 3.98, 6.158], [1.372, 7.746, 11.622], [3.413, 10.339, 13.945], [6.965, 6.523, 6.908], [9.054, 10.034, 9.8], [4.868, 4.182, 9.497], [1.109, 6.379, 9.445], [5.476, 10.496, 8.508], [7.933, 6.777, 9.279], [4.266, 1.364, 6.546], [8.49, 2.088, 6.916], [3.159, 6.142, 5.89], [2.283, 10.496, 5.575], [5.2, 1.004, 9.803], [1.019, 4.937, 11.531], [1.457, 2.473, 10.273], [5.471, 4.975, 10.821], [9.384, 10.019, 6.535], [2.674, 8.983, 6.088], [4.204, 9.258, 6.666], [2.622, 1.268, 6.558], [8.585, 3.684, 6.572], [8.774, 4.814, 7.752], [2.877, 6.382, 7.478], [2.126, 1.073, 9.754], [6.706, 0.15, 6.339], [2.934, 7.616, 5.207], [1.292, 8.655, 6.92], [10.118, 3.36, 19.202], [8.154, 0.487, 7.066], [1.854, 2.555, 5.98], [8.328, 8.923, 10.742], [3.266, 4.606, 9.373], [3.553, 1.446, 14.103], [5.41, 2.634, 9.579], [9.471, 7.399, 7.138], [10.469, 4.652, 16.266], [7.084, 4.106, 5.981], [6.882, 7.036, 11.723], [9.241, 1.619, 12.188], [5.859, 0.222, 11.03], [4.75, 9.619, 13.208], [10.009, 3.853, 5.726], [5.543, 4.683, 8.128], [4.627, 2.667, 17.232], [7.341, 9.71, 13.85], [8.217, 7.328, 10.753], [4.987, 6.314, 13.246], [2.223, 9.144, 11.484], [2.164, 1.002, 8.118], [6.036, 5.654, 12.169], [2.068, 5.464, 8.541], [10.497, 2.639, 12.36], [3.639, 1.074, 10.24], [2.992, 6.728, 14.956], [8.352, 6.4, 7.771], [6.032, 5.204, 6.655], [10.206, 9.215, 8.912], [9.346, 3.277, 23.149], [1.84, 10.137, 22.53], [10.179, 1.748, 21.376], [4.62, 6.888, 19.453], [10.218, 0.602, 16.185], [7.712, 7.08, 14.255], [3.283, 8.538, 22.978], [9.068, 8.975, 18.469], [7.67, 4.375, 21.132], [7.326, 10.067, 19.144], [9.925, 8.621, 24.793], [5.873, 3.673, 21.875], [1.871, 1.542, 24.455], [3.052, 1.501, 22.792], [4.896, 9.958, 16.784], [5.032, 5.668, 21.955], [7.798, 5.113, 15.058], [4.1, 3.319, 22.945], [8.657, 1.358, 22.944], [0.564, 0.071, 20.845], [0.085, 8.607, 20.597], [6.781, 4.694, 23.689], [5.934, 0.115, 21.93], [2.468, 3.385, 18.924], [9.737, 6.971, 22.908], [7.183, 7.684, 24.72], [5.908, 6.558, 23.768], [5.421, 9.37, 20.272], [9.851, 10.112, 22.654], [1.476, 3.493, 22.655], [1.952, 8.589, 24.609], [6.736, 2.081, 22.748], [6.201, 8.777, 17.896], [0.597, 6.864, 24.368], [1.694, 6.753, 22.67], [2.227, 1.514, 20.773], [6.137, 7.376, 20.776], [2.399, 5.016, 20.908], [1.863, 4.968, 24.678], [9.683, 2.232, 17.568], [9.707, 6.613, 19.447], [8.243, 2.349, 15.79], [8.654, 4.885, 19.386], [2.182, 6.574, 18.991], [8.69, 5.181, 22.91], [3.546, 10.48, 18.437], [0.96, 3.31, 20.654], [1.527, 8.821, 18.111], [0.9, 6.716, 20.662], [2.994, 5.114, 22.969], [0.483, 3.326, 24.349], [7.484, 6.566, 16.519], [8.353, 8.48, 23.315], [9.867, 1.361, 24.637], [3.345, 8.552, 19.18], [10.252, 4.984, 21.189], [7.606, 0.615, 20.785], [7.35, 10.274, 23.313], [4.008, 1.838, 19.188], [9.887, 5.152, 24.69], [0.195, 0.583, 18.756], [5.367, 8.329, 22.531], [7.412, 6.824, 22.327], [2.753, 8.296, 21.037], [3.913, 6.704, 24.03], [4.278, 10.462, 23.216], [6.318, 0.605, 15.811], [6.959, 6.156, 19.149], [5.808, 6.806, 17.605], [0.717, 8.399, 15.844], [4.832, 3.929, 19.908], [0.659, 10.211, 24.243], [7.848, 8.47, 20.516], [0.544, 3.161, 16.427], [6.624, 2.293, 17.106], [9.746, 4.992, 14.845], [9.244, 8.093, 19.796], [8.127, 0.772, 17.634], [3.478, 4.992, 19.127], [2.093, 7.334, 16.426], [5.239, 2.916, 12.777], [4.804, 9.788, 11.574], [6.231, 8.316, 13.734], [4.649, 3.998, 16.268], [9.558, 6.609, 11.28], [7.044, 4.703, 13.07], [7.574, 3.155, 18.426], [8.043, 7.752, 15.67], [1.092, 5.757, 16.683], [4.794, 1.624, 21.057], [5.795, 0.936, 18.422], [9.264, 0.779, 13.628], [6.707, 3.135, 12.62], [3.902, 5.703, 14.253], [3.912, 4.146, 14.728], [10.428, 9.577, 17.324], [9.14, 4.651, 17.242], [7.854, 2.362, 12.128], [8.725, 9.111, 15.943], [3.378, 9.842, 15.475], [8.35, 0.393, 15.209], [3.882, 7.971, 17.249], [2.205, 9.865, 12.98], [6.286, 4.04, 16.01], [4.3, 5.28, 17.349]]}, "structure_after_r2SCAN": {"cell_angstrom": [10.5, 10.5, 30.0], "elements": "O O Si Si Si O O O Si O O Si O O Si O Si O Si Si O O O O O Si O Si O O O O Si O Si Si O O Si O O O O Si O O O O O O Si O O Si O O O O O O Si O Si O Si Si O O O Si Si O O O O O O O Hf O O Hf O Hf O Hf Hf O Hf O Hf Hf O O Hf O O O Hf O O O O O O Hf O O Hf O O Hf O O Hf O Hf O Hf O Hf Hf Hf O Hf O Hf O O O Hf O O O O O O O O O Hf O O Hf O O Nb O Be O Nb Nb O Be Nb Be O O O Be O O O O Be Be O Nb O O O O Nb O O O O", "tags": "111000111001100110111010000111100000001000100111101011110011111010111000221111211121221112211211222122211221112111112111122122111212121122111112111111111111111111111111111111111", "positions_angstrom": [[3.851, 8.788, 10.867], [9.506, 0.675, 10.8], [0.754, 6.349, 11.055], [5.177, 0.056, 6.945], [10.236, 8.836, 7.331], [8.065, 0.122, 8.644], [2.635, 3.073, 12.619], [1.593, 10.147, 10.482], [4.017, 2.692, 13.376], [1.141, 4.42, 7.725], [4.697, 5.555, 5.765], [1.31, 3.23, 11.699], [6.016, 7.888, 15.292], [2.021, 5.082, 5.36], [1.091, 3.98, 6.158], [1.525, 7.644, 11.638], [3.754, 10.074, 13.837], [6.965, 6.523, 6.908], [9.049, 10.008, 9.785], [4.841, 4.129, 9.441], [1.119, 6.343, 9.472], [5.476, 10.496, 8.508], [7.991, 6.734, 9.288], [4.266, 1.364, 6.546], [8.49, 2.088, 6.916], [3.159, 6.142, 5.89], [2.283, 10.496, 5.575], [5.2, 0.981, 9.799], [1.115, 4.852, 11.57], [1.463, 2.391, 10.299], [5.492, 4.942, 10.702], [9.384, 10.019, 6.535], [2.674, 8.983, 6.088], [4.204, 9.258, 6.666], [2.622, 1.268, 6.558], [8.585, 3.684, 6.572], [8.774, 4.814, 7.752], [2.877, 6.382, 7.478], [2.15, 1.01, 9.76], [6.706, 0.15, 6.339], [2.934, 7.616, 5.207], [1.292, 8.655, 6.92], [10.512, 2.782, 19.007], [8.154, 0.487, 7.066], [1.854, 2.555, 5.98], [8.36, 8.872, 10.734], [3.247, 4.561, 9.349], [3.951, 1.175, 13.91], [5.41, 2.593, 9.505], [9.471, 7.399, 7.138], [10.818, 4.137, 16.031], [7.084, 4.106, 5.981], [6.985, 6.874, 11.666], [9.388, 1.395, 12.265], [5.916, 0.199, 10.992], [5.042, 9.286, 13.067], [10.009, 3.853, 5.726], [5.543, 4.683, 8.128], [5.051, 2.188, 17.011], [7.7, 9.342, 13.632], [8.327, 7.273, 10.74], [5.243, 5.996, 13.228], [2.374, 9.036, 11.424], [2.164, 1.002, 8.118], [6.186, 5.415, 12.043], [2.068, 5.464, 8.541], [10.48, 2.594, 12.36], [3.656, 1.054, 10.263], [3.303, 6.353, 14.918], [8.352, 6.4, 7.771], [6.032, 5.204, 6.655], [10.206, 9.215, 8.912], [9.773, 2.709, 22.917], [2.268, 9.57, 22.298], [10.638, 1.186, 21.163], [5.044, 6.334, 19.252], [10.651, 0.075, 15.99], [8.032, 6.705, 14.02], [3.71, 7.97, 22.746], [9.485, 8.461, 18.276], [8.097, 3.817, 20.91], [7.756, 9.558, 18.921], [10.352, 8.054, 24.561], [6.311, 3.102, 21.658], [2.298, 0.975, 24.223], [3.479, 0.934, 22.56], [5.313, 9.499, 16.616], [5.465, 5.101, 21.73], [8.117, 4.702, 14.731], [4.527, 2.752, 22.712], [9.085, 0.791, 22.712], [1.002, -0.487, 20.614], [0.502, 8.054, 20.393], [7.209, 4.126, 23.457], [6.364, -0.436, 21.72], [2.894, 2.855, 18.689], [10.164, 6.404, 22.675], [7.611, 7.117, 24.488], [6.335, 5.99, 23.536], [5.81, 8.826, 20.058], [10.278, 9.545, 22.421], [1.903, 2.926, 22.423], [2.379, 8.022, 24.376], [7.159, 1.509, 22.544], [6.634, 8.272, 17.708], [1.024, 6.296, 24.136], [2.122, 6.185, 22.438], [2.676, 0.964, 20.541], [6.571, 6.816, 20.556], [2.84, 4.504, 20.651], [2.291, 4.401, 24.446], [10.148, 1.711, 17.325], [10.137, 6.086, 19.225], [8.685, 1.858, 15.638], [9.083, 4.352, 19.166], [2.61, 6.042, 18.683], [9.118, 4.613, 22.677], [3.979, 9.991, 18.261], [1.38, 2.755, 20.422], [1.974, 8.335, 17.979], [1.334, 6.185, 20.42], [3.422, 4.546, 22.737], [0.91, 2.758, 24.117], [7.877, 6.066, 16.263], [8.781, 7.913, 23.083], [10.294, 0.793, 24.404], [3.845, 8.081, 19.012], [10.697, 4.432, 20.957], [8.043, 0.074, 20.576], [7.778, 9.707, 23.08], [4.437, 1.329, 18.983], [10.314, 4.584, 24.458], [0.641, 0.065, 18.559], [5.795, 7.761, 22.299], [7.838, 6.257, 22.098], [3.155, 7.709, 20.814], [4.34, 6.137, 23.798], [4.706, 9.894, 22.984], [6.752, 0.135, 15.635], [7.399, 5.645, 18.911], [6.232, 6.321, 17.392], [1.041, 7.814, 15.786], [5.264, 3.384, 19.681], [1.086, 9.643, 24.01], [8.267, 7.934, 20.313], [0.915, 2.644, 16.102], [7.045, 1.829, 16.894], [10.061, 4.568, 14.65], [9.664, 7.556, 19.591], [8.566, 0.299, 17.462], [3.919, 4.454, 18.898], [2.435, 6.784, 16.46], [5.3, 2.859, 12.46], [4.994, 9.596, 11.453], [6.537, 7.984, 13.565], [5.057, 3.53, 16.057], [9.658, 6.576, 11.301], [7.285, 4.418, 12.749], [7.881, 2.71, 18.246], [8.421, 7.285, 15.439], [1.46, 5.175, 16.507], [5.234, 1.078, 20.843], [6.221, 0.433, 18.2], [9.741, 0.35, 13.494], [6.798, 2.859, 12.527], [4.189, 5.353, 14.212], [4.198, 3.797, 14.632], [10.846, 9.078, 17.14], [9.569, 4.093, 17.086], [7.925, 1.912, 12.585], [9.082, 8.642, 15.739], [3.779, 9.587, 15.36], [8.738, -0.081, 15.024], [4.305, 7.504, 17.095], [2.475, 9.693, 12.937], [6.683, 3.545, 15.69], [4.744, 4.79, 17.13]]}, "run_times": ["melt and quench of 2 cells with the learned potential PET-MAD, 64 runs (177 atoms): 2,100 to 5,420 s each on 4 vCPUs (AMD EPYC, Intel Xeon).", "r²SCAN relaxation, 127 runs (177 atoms): 115 to 738 s each on 16 vCPUs (AMD EPYC, Intel Xeon).", "HSE06 single point, 4 runs (177 atoms): 435 to 541 s each on 16 vCPUs (AMD EPYC)."]}